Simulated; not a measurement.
{"formula": "FeSiO3", "space_group": "P2_1/c", "property": "Bader charges", "method": {"name": "r²SCAN+U (U = 2.5 eV on Fe), with Bader's analysis of the density", "program": "our DFT code", "known_error": "In our tests on over 100 crystals, our DFT code's and VASP's mean charges of an element differed by 0.01 e in the median, and by about 0.3 e at most, in perchlorates, where our DFT code's match a calculation with all the electrons."}, "notes": ["Sites are numbered by element in the order of the structure's list, and are given only where an element's atoms differ by 0.05 e or more.", "A Bader charge is not an oxidation state: in a salt it's usually smaller, and in an alloy it also counts how the atoms share the space.", "Our own script averages the atoms' charges, and gives any maximum of the density on a bond between two like atoms of a non-metal or metalloid to those atoms.", "The remaining notes are on the crystal's structure and ground state.", "The measured crystal that matches it was made under high pressure, and may be only metastable at normal pressure.", "In our tests on oxides, the gap in r²SCAN with a U missed measured ones by 0.5 eV on average, and was about as often too wide as too narrow.", "r²SCAN+U can choose the wrong magnetic order, or give one to a crystal that really has none."], "values": {"mean_charges_e": {"Fe": 1.51, "Si": 3.32, "O": -1.61}, "charges_of_unlike_sites_e": {"O1": -1.69, "O2": -1.57, "O3": -1.58, "O4": -1.57, "O5": -1.58, "O6": -1.69}, "mean_basin_volumes_Å3": {"Fe": 10.0, "Si": 2.8, "O": 14.1}}, "structure": {"cell": {"a": 9.491, "b": 9.099, "c": 5.251, "beta": 103.27}, "sites": [["Fe", "4e", 0.257, 0.0125, 0.0303], ["Fe", "4e", 0.25, 0.6546, 0.0249], ["Si", "4e", 0.0469, 0.1612, 0.2531], ["Si", "4e", 0.4474, 0.1665, 0.69], ["O", "4e", 0.1058, 0.2318, 0.0068], ["O", "4e", 0.1282, 0.0051, 0.2904], ["O", "4e", 0.1276, 0.6587, 0.3125], ["O", "4e", 0.3682, 0.0197, 0.7529], ["O", "4e", 0.3769, 0.6659, 0.7344], ["O", "4e", 0.3956, 0.203, 0.3721]], "relaxed_in": "r²SCAN+U (U = 2.5 eV on Fe)", "starting_structure": "a measured one from the Crystallography Open Database"}, "ground_state": {"method": "r²SCAN+U", "program": "our DFT code", "energy_above_hull_meV_per_atom": 0, "magnetic_order": "antiferromagnetic"}, "run_times": {"this_property": ["Our DFT code, r²SCAN+U single point with Bader charges (40 atoms, 84 k-points, spin-polarised): 3.0 min on 16 vCPUs (AMD EPYC)."]}}